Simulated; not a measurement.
{"subject": "Diffusion of Be along the Σ3 (111)[1-10] symmetric tilt boundary of Cu (fcc)", "series": ["Solutes and the host's own atoms diffusing along the Σ3 (111)[1-10] symmetric tilt boundary of Cu (fcc), in which the moving element changes", "Diffusion of Be along grain boundaries of Cu (fcc), in which the boundary changes", "Diffusion of Be along the Σ3 (111)[1-10] symmetric tilt boundary of metals, in which the host changes"], "method": "Plane-wave PAW r²SCAN, at a cutoff of 450 eV, with no spin–orbit coupling, zero-point energy, tunnelling or entropy. The periodic cell has 144 sites and one defect, 8.8 Å from its images. Its size is fixed, as are the atoms at its second boundary, 12.4 Å away. The perfect crystal's cell has 108 sites, and meshes that are about as dense. A learned potential proposed the defect's forms and the hops between them, some of several atoms at once, within about 4.5 Å of the boundary. An optimiser of ours then relaxed on r²SCAN's forces the forms that might be lowest, and the forms and saddles of the lowest routes, aiming at 0.03 eV/Å, on 6 k-points and with a Gaussian smearing of 0.25 eV. Those runs had no spin. Hops in which atoms pass from site to site in a ring round the cell were left out. Each relaxed hop was traced from end to end, in steps that move no atom by more than about 1 Å, so a short one may have no points but its ends and its top. No frequencies were calculated. Each energy is a single point on 35 k-points, with a search for lower electronic states, extrapolated from a smearing of 0.15 eV. There the program solves a few k-points and interpolates to the rest, and the search's trials take a coarser mesh. The other methods are such single points on r²SCAN's deciding structures, on 35 k-points, scaled to their own volume of Cu: PBEsol (360 eV, lengths × 0.9964) and RPBE (360 eV, lengths × 1.0269). Lengths, charges and moments are r²SCAN's. A route is a chain of hops that carries Be on without end, at least partly along the named direction, and its migration barrier is its highest point over that defect's lowest form. A guest and its vacancy or extra atom travel together, within about half the cell's width, so routes on which they part are left out. Each activation energy counts from the lowest state in its own cell, so where the boundary binds the mover it can have a higher one than the crystal and still carry more. An activation energy adds the cost of forming that defect from the lowest state of Be in the same cell, with the host's atoms taken from or given to the perfect crystal.", "known_errors": "In random cases without a gap, a second search, twice as hard and on another potential, changed the easiest direction's value by 0.03 eV on average (2% of the mean value), and by over 0.1 eV in 4 of 32, and the other direction's by 0.02 eV on average (1% of the mean value), and by over 0.1 eV in 3 of 32. In tests, mostly of metals' grain boundaries, a new search in a cell of about twice the area changed the easiest direction's value by 0.15 eV on average (8% of the mean value), and by over 0.1 eV in 7 of 12, and the other direction's by 0.13 eV on average (6% of the mean value), and by over 0.1 eV in 3 of 11. One ordered boundary or interface at 0 K isn't a real one, which is more disordered and has many routes.", "lab_check": "This sort missed its lab check, of activation energies in metals. Differences between guests in one metal were off by 0.41 eV, or 148% of their measured size. Differences between metals' self-diffusion were off by 0.50 eV, or 54% of their measured size. Most guests' measurements are of the triple product, which includes segregation, and were compared with the route's top over the guest in the perfect crystal. The median of three of our higher-energy boundaries stood for a polycrystal. Each was taken in its easiest direction, though a real polycrystal needs the harder ones too.", "clean_boundary": {"method": "r²SCAN", "crystal": "fcc", "sigma": 3, "disorientation_deg": 60.0, "energy_J_m2": 0.024, "excess_volume_A": -0.0, "work_of_separation_J_m2": 3.15, "roomiest_hole_radius_A": 1.79, "roomiest_hole_radius_in_the_bulk_A": 1.79, "repeat_in_coincidence_cells": 1, "found_by": "A search of 3,379 trials on interatomic potentials, ranked by the learned PET-MAD, varied the grains' slide, the boundary's number of atoms and its repeat, at the crystal's composition. r²SCAN relaxed the lowest candidates, and this is the lowest of those that ended soundly, or the simplest that ties with it."}, "in_the_perfect_crystal": [{"defect": "Be on a site", "searched": {"PET-MAD": {"starts": 5, "forms": 1}, "r²SCAN": {"forms": 1}}, "forms": [{"form": "A", "Be": {"neighbours_A": {"Cu": [2.49, 2.49, 2.49, 2.49, 2.49, 2.49, 2.49, 2.49, 2.5, 2.5, 2.5, 2.5]}, "next_atom_beyond_those_A": 3.58, "Voronoi_volume_A3": 11.0, "from_the_nearest_Cu_site_A": 0.0, "Bader_charge_e": 1.26}, "over_the_lowest_form_eV": {"r²SCAN": 0.0}}], "lowest_form_over_the_lowest_state_of_Be_here_eV": {"r²SCAN": 0.0, "PBEsol": 0.0, "RPBE": 0.0}}, {"defect": "Be in place of Cu, with one Cu vacancy", "searched": {"PET-MAD": {"starts": 20, "forms": 4, "paths": 6}, "r²SCAN": {"forms": 4, "paths": 2}}, "forms": [{"form": "A", "Be": {"neighbours_A": {"Cu": [2.48, 2.48, 2.48, 2.48, 2.48, 2.48, 2.49, 2.49, 2.51, 2.51, 2.51, 2.51]}, "next_atom_beyond_those_A": 3.57, "Voronoi_volume_A3": 10.9, "from_the_nearest_Cu_site_A": 0.02, "Bader_charge_e": 1.27}, "emptiest_Cu_site_before_it_was_emptied": {"neighbours_A": {"Cu": [2.53, 2.53, 2.53, 2.53, 2.53, 2.53, 2.53, 2.53, 2.53, 2.53, 2.53, 2.53]}, "next_atom_beyond_those_A": 3.58, "Voronoi_volume_A3": 11.4}, "nearest_atom_to_that_site_now_A": 2.49, "Be_to_that_A": 3.55, "over_the_lowest_form_eV": {"r²SCAN": 0.0}}, {"form": "B", "Be": {"neighbours_A": {"Cu": [2.49, 2.49, 2.49, 2.49, 2.49, 2.49, 2.5, 2.5, 2.5, 2.5, 2.5, 2.52]}, "next_atom_beyond_those_A": 3.57, "Voronoi_volume_A3": 11.0, "from_the_nearest_Cu_site_A": 0.01}, "emptiest_Cu_site_before_it_was_emptied": {"neighbours_A": {"Cu": [2.53, 2.53, 2.53, 2.53, 2.53, 2.53, 2.53, 2.53, 2.53, 2.53, 2.53, 2.53]}, "next_atom_beyond_those_A": 3.58, "Voronoi_volume_A3": 11.4}, "nearest_atom_to_that_site_now_A": 2.49, "Be_to_that_A": 5.06, "over_the_lowest_form_eV": {"r²SCAN": 0.02}}, {"form": "C", "Be": {"neighbours_A": {"Cu": [2.45, 2.46, 2.46, 2.46, 2.46, 2.48, 2.48, 2.49, 2.49, 2.49, 2.49]}, "next_atom_beyond_those_A": 3.54, "Voronoi_volume_A3": 11.4, "from_the_nearest_Cu_site_A": 0.06}, "emptiest_Cu_site_before_it_was_emptied": {"neighbours_A": {"Cu": [2.53, 2.53, 2.53, 2.53, 2.53, 2.53, 2.53, 2.53, 2.53, 2.53, 2.53, 2.53]}, "next_atom_beyond_those_A": 3.58, "Voronoi_volume_A3": 11.4}, "nearest_atom_to_that_site_now_A": 2.45, "Be_to_that_A": 2.59, "over_the_lowest_form_eV": {"r²SCAN": 0.04}}], "lowest_form_over_the_lowest_state_of_Be_here_eV": {"r²SCAN": 1.15, "PBEsol": 1.24, "RPBE": 0.99}, "main_hops": [{"hop": 1, "between_forms": ["C", "C"], "atoms_that_move_A": [["Be", 2.64]], "Be_at_the_top": {"neighbours_A": {"Cu": [2.23, 2.23, 2.23, 2.23, 2.72, 2.72, 2.72, 2.72]}, "next_atom_beyond_those_A": 3.32, "Voronoi_volume_A3": 13.6, "Bader_charge_e": 1.48}, "top_over_its_two_ends_eV": {"r²SCAN": [0.61, 0.61]}, "top_over_the_lowest_form_eV": {"r²SCAN": 0.65}}, {"hop": 2, "between_forms": ["C", "C"], "atoms_that_move_A": [["Cu", 2.38]], "Cu_at_the_top": {"neighbours_A": {"Be": [2.24], "Cu": [2.31, 2.35, 2.42, 2.6, 2.61, 2.83, 2.83]}, "next_atom_beyond_those_A": 3.14, "Voronoi_volume_A3": 14.2, "Bader_charge_e": -0.2}, "top_over_its_two_ends_eV": {"r²SCAN": [0.61, 0.61]}, "top_over_the_lowest_form_eV": {"r²SCAN": 0.65}}], "lowest_route_in_any_direction": {"hops_in_a_repeat": 4, "repeat_A": 2.53, "highest_hop": 2, "migration_barrier_eV": {"r²SCAN": 0.65, "PBEsol": 0.65, "RPBE": 0.58}}}, {"defect": "Be as an interstitial, or on a site beside an interstitial Cu atom", "searched": {"PET-MAD": {"starts": 46, "forms": 3, "paths": 26}, "r²SCAN": {"forms": 2, "paths": 1}}, "forms": [{"form": "A", "Be": {"neighbours_A": {"Cu": [2.01, 2.01, 2.02, 2.02, 2.02, 2.03]}, "next_atom_beyond_those_A": 3.02, "Voronoi_volume_A3": 8.2, "from_the_nearest_Cu_site_A": 1.74, "Bader_charge_e": 1.42}, "over_the_lowest_form_eV": {"r²SCAN": 0.0}}, {"form": "B", "Be": {"neighbours_A": {"Cu": [1.99, 1.99, 2.0, 2.05, 2.06, 2.07]}, "next_atom_beyond_those_A": 2.79, "Voronoi_volume_A3": 8.2, "from_the_nearest_Cu_site_A": 1.64, "Bader_charge_e": 1.43}, "over_the_lowest_form_eV": {"r²SCAN": 0.0}}], "lowest_form_over_the_lowest_state_of_Be_here_eV": {"r²SCAN": 2.03, "PBEsol": 2.07, "RPBE": 1.68}, "main_hops": [{"hop": 1, "between_forms": ["B", "B"], "atoms_that_move_A": [["Be", 2.3]], "Be_at_the_top": {"neighbours_A": {"Cu": [1.89, 1.89, 2.2, 2.2, 2.2, 2.21]}, "next_atom_beyond_those_A": 2.77, "Voronoi_volume_A3": 8.8, "Bader_charge_e": 1.43}, "top_over_its_two_ends_eV": {"r²SCAN": [0.57, 0.57]}, "top_over_the_lowest_form_eV": {"r²SCAN": 0.57}}], "lowest_route_in_any_direction": {"hops_in_a_repeat": 1, "repeat_A": 2.53, "highest_hop": 1, "migration_barrier_eV": {"r²SCAN": 0.57, "PBEsol": 0.58, "RPBE": 0.51}}}], "at_the_boundary": [{"defect": "Be on a site", "searched": {"PET-MAD": {"starts": 15, "forms": 3}, "r²SCAN": {"forms": 3}}, "forms": [{"form": "A", "Be": {"height_A": 0.0, "neighbours_A": {"Cu": [2.48, 2.49, 2.49, 2.49, 2.49, 2.49, 2.5, 2.5, 2.5, 2.5, 2.5, 2.5]}, "next_atom_beyond_those_A": 3.58, "Voronoi_volume_A3": 11.0, "from_the_nearest_Cu_site_A": 0.02}, "over_the_lowest_form_eV": {"r²SCAN": 0.0}}, {"form": "B", "Be": {"height_A": 2.06, "neighbours_A": {"Cu": [2.49, 2.49, 2.49, 2.49, 2.49, 2.5, 2.5, 2.5, 2.5, 2.5, 2.5, 2.5]}, "next_atom_beyond_those_A": 3.57, "Voronoi_volume_A3": 11.0, "from_the_nearest_Cu_site_A": 0.01, "Bader_charge_e": 1.26}, "over_the_lowest_form_eV": {"r²SCAN": 0.03}}], "lowest_form_over_the_lowest_state_of_Be_here_eV": {"r²SCAN": 0.0, "PBEsol": 0.0, "RPBE": 0.0}}, {"defect": "Be in place of Cu, with one Cu vacancy", "searched": {"PET-MAD": {"starts": 59, "forms": 27, "paths": 55}, "r²SCAN": {"forms": 27, "paths": 3, "further_tops_looked_at": 4}}, "forms": [{"form": "A", "Be": {"height_A": 0.02, "neighbours_A": {"Cu": [2.46, 2.47, 2.48, 2.49, 2.49, 2.49, 2.49, 2.49, 2.5, 2.51, 2.52, 2.52]}, "next_atom_beyond_those_A": 3.57, "Voronoi_volume_A3": 10.9, "from_the_nearest_Cu_site_A": 0.04}, "emptiest_Cu_site_before_it_was_emptied": {"height_A": 2.07, "neighbours_A": {"Cu": [2.53, 2.53, 2.53, 2.53, 2.53, 2.53, 2.53, 2.53, 2.53, 2.53, 2.53, 2.53]}, "next_atom_beyond_those_A": 3.57, "Voronoi_volume_A3": 11.4}, "nearest_atom_to_that_site_now_A": 2.48, "Be_to_that_A": 3.55, "over_the_lowest_form_eV": {"r²SCAN": 0.0}}, {"form": "B", "Be": {"height_A": 2.09, "neighbours_A": {"Cu": [2.47, 2.48, 2.48, 2.48, 2.49, 2.49, 2.49, 2.49, 2.51, 2.51, 2.52, 2.52]}, "next_atom_beyond_those_A": 3.57, "Voronoi_volume_A3": 10.9, "from_the_nearest_Cu_site_A": 0.02, "Bader_charge_e": 1.27}, "emptiest_Cu_site_before_it_was_emptied": {"height_A": 4.13, "neighbours_A": {"Cu": [2.53, 2.53, 2.53, 2.53, 2.53, 2.53, 2.53, 2.53, 2.53, 2.53, 2.53, 2.53]}, "next_atom_beyond_those_A": 3.57, "Voronoi_volume_A3": 11.4}, "nearest_atom_to_that_site_now_A": 2.48, "Be_to_that_A": 3.56, "over_the_lowest_form_eV": {"r²SCAN": 0.02}}, {"form": "C", "Be": {"height_A": 0.0, "neighbours_A": {"Cu": [2.45, 2.45, 2.45, 2.47, 2.47, 2.47, 2.47, 2.48, 2.48, 2.48, 2.52]}, "next_atom_beyond_those_A": 3.54, "Voronoi_volume_A3": 11.4, "from_the_nearest_Cu_site_A": 0.08}, "emptiest_Cu_site_before_it_was_emptied": {"height_A": 0.0, "neighbours_A": {"Cu": [2.53, 2.53, 2.53, 2.53, 2.53, 2.53, 2.53, 2.53, 2.53, 2.53, 2.53, 2.53]}, "next_atom_beyond_those_A": 3.58, "Voronoi_volume_A3": 11.4}, "nearest_atom_to_that_site_now_A": 2.44, "Be_to_that_A": 2.6, "over_the_lowest_form_eV": {"r²SCAN": 0.03}}, {"form": "D", "Be": {"height_A": 2.07, "neighbours_A": {"Cu": [2.48, 2.49, 2.49, 2.49, 2.49, 2.49, 2.5, 2.5, 2.5, 2.51, 2.51, 2.52]}, "next_atom_beyond_those_A": 3.57, "Voronoi_volume_A3": 11.0, "from_the_nearest_Cu_site_A": 0.01, "Bader_charge_e": 1.26}, "emptiest_Cu_site_before_it_was_emptied": {"height_A": 2.07, "neighbours_A": {"Cu": [2.53, 2.53, 2.53, 2.53, 2.53, 2.53, 2.53, 2.53, 2.53, 2.53, 2.53, 2.53]}, "next_atom_beyond_those_A": 3.57, "Voronoi_volume_A3": 11.4}, "nearest_atom_to_that_site_now_A": 2.48, "Be_to_that_A": 5.05, "over_the_lowest_form_eV": {"r²SCAN": 0.05}}], "lowest_form_over_the_lowest_state_of_Be_here_eV": {"r²SCAN": 1.16, "PBEsol": 1.26, "RPBE": 1.0}, "main_hops": [{"hop": 1, "between_forms": ["C", "one that isn't listed"], "atoms_that_move_A": [["Cu", 2.35]], "Cu_at_the_top": {"height_A": 0.94, "neighbours_A": {"Be": [2.25], "Cu": [2.33, 2.37, 2.43, 2.59, 2.64, 2.81, 2.85]}, "next_atom_beyond_those_A": 2.91, "Voronoi_volume_A3": 14.2, "Bader_charge_e": -0.19}, "top_over_the_lowest_form_eV": {"r²SCAN": 0.6}}, {"hop": 2, "between_forms": ["C", "C"], "atoms_that_move_A": [["Be", 2.68]], "Be_at_the_top": {"height_A": 0.0, "neighbours_A": {"Cu": [2.16, 2.26, 2.26, 2.3, 2.64, 2.64, 2.64, 2.65]}, "next_atom_beyond_those_A": 3.24, "Voronoi_volume_A3": 13.5, "Bader_charge_e": 1.47}, "top_over_its_two_ends_eV": {"r²SCAN": [0.58, 0.58]}, "top_over_the_lowest_form_eV": {"r²SCAN": 0.62}}], "lowest_route_along_[1-10]": {"hops_in_a_repeat": 5, "repeat_A": {"[1-10]": 2.53, "[11-2]": 0.0}, "highest_hop": 2, "migration_barrier_eV": {"r²SCAN": 0.62, "PBEsol": 0.6, "RPBE": 0.55}}, "lowest_route_along_[11-2]": {"hops_in_a_repeat": 5, "repeat_A": {"[1-10]": 1.26, "[11-2]": 2.19}, "highest_hop": 2, "migration_barrier_eV": {"r²SCAN": 0.62, "PBEsol": 0.6, "RPBE": 0.55}}}, {"defect": "Be as an interstitial, or on a site beside an interstitial Cu atom", "searched": {"PET-MAD": {"starts": 107, "forms": 15, "paths": 427}, "r²SCAN": {"forms": 4, "paths": 3, "further_tops_looked_at": 22}}, "forms": [{"form": "A", "Be": {"height_A": 1.04, "neighbours_A": {"Cu": [1.97, 1.99, 2.03, 2.06, 2.12, 2.16]}, "next_atom_beyond_those_A": 2.57, "Voronoi_volume_A3": 8.4, "from_the_nearest_Cu_site_A": 1.52, "Bader_charge_e": 1.43}, "over_the_lowest_form_eV": {"r²SCAN": 0.0}}, {"form": "B", "Be": {"height_A": 3.04, "neighbours_A": {"Cu": [1.97, 2.0, 2.02, 2.07, 2.09, 2.15]}, "next_atom_beyond_those_A": 2.62, "Voronoi_volume_A3": 8.4, "from_the_nearest_Cu_site_A": 1.46, "Bader_charge_e": 1.43}, "over_the_lowest_form_eV": {"r²SCAN": 0.05}}], "lowest_form_over_the_lowest_state_of_Be_here_eV": {"r²SCAN": 2.04, "PBEsol": 2.07, "RPBE": 1.69}, "main_hops": [{"hop": 1, "between_forms": ["A", "A"], "atoms_that_move_A": [["Be", 1.93]], "Be_at_the_top": {"height_A": 0.83, "neighbours_A": {"Cu": [1.92, 1.95, 2.16, 2.16, 2.25, 2.25]}, "next_atom_beyond_those_A": 2.67, "Voronoi_volume_A3": 8.9, "Bader_charge_e": 1.43}, "top_over_its_two_ends_eV": {"r²SCAN": [0.32, 0.32]}, "top_over_the_lowest_form_eV": {"r²SCAN": 0.32}}], "lowest_route_along_[1-10]": {"hops_in_a_repeat": 2, "repeat_A": {"[1-10]": 2.53, "[11-2]": 0.0}, "highest_hop": 1, "migration_barrier_eV": {"r²SCAN": 0.32, "PBEsol": 0.33, "RPBE": 0.3}}, "lowest_route_along_[11-2]": {"hops_in_a_repeat": 2, "repeat_A": {"[1-10]": 1.26, "[11-2]": 2.19}, "highest_hop": 1, "migration_barrier_eV": {"r²SCAN": 0.32, "PBEsol": 0.33, "RPBE": 0.3}}}], "result": {"in the perfect crystal": {"carried_in_r²SCAN_by": "Be in place of Cu, with one Cu vacancy", "activation_energy_eV": {"r²SCAN": 1.79, "PBEsol": 1.89, "RPBE": 1.57}}, "along [1-10]": {"carried_in_r²SCAN_by": "Be in place of Cu, with one Cu vacancy", "activation_energy_eV": {"r²SCAN": 1.77, "PBEsol": 1.86, "RPBE": 1.55}}, "along [11-2]": {"carried_in_r²SCAN_by": "Be in place of Cu, with one Cu vacancy", "activation_energy_eV": {"r²SCAN": 1.77, "PBEsol": 1.86, "RPBE": 1.55}}, "segregation_energy_eV_negative_if_bound": {"r²SCAN": -0.01, "PBEsol": -0.01, "RPBE": -0.01}, "easiest_top_over_the_lowest_state_in_the_perfect_crystal_eV": {"r²SCAN": 1.76, "PBEsol": 1.84, "RPBE": 1.54}, "easiest_direction_less_the_perfect_crystal_eV": {"r²SCAN": -0.02, "PBEsol": -0.04, "RPBE": -0.03}, "agreement": "In r²SCAN, PBEsol and RPBE the difference is within 0.05 eV of zero.", "with_the_segregation_energy_counted": {"about": "That difference plus the segregation energy is the change in the activation energy of the flux of Be, while it's dilute and in equilibrium with the perfect crystal. A strongly bound one soon fills its sites, and then gains less.", "easiest_direction_less_the_perfect_crystal_eV": {"r²SCAN": -0.03, "PBEsol": -0.05, "RPBE": -0.03}, "agreement": "In r²SCAN, PBEsol and RPBE the difference is within 0.05 eV of zero."}, "log10_rates": {"about": "The common logarithm of (kT/h) exp(−E/kT), per second, with that activation energy as E. The prefactor is assumed, and entropies and correlation are left out, so it may be off by a few powers of ten.", "at_100_C": {"easiest direction": {"r²SCAN": -11.0, "PBEsol": -12.2, "RPBE": -8.0, "spread": 4.2}, "perfect crystal": {"r²SCAN": -11.3, "PBEsol": -12.6, "RPBE": -8.3, "spread": 4.3}}, "at_400_C": {"easiest direction": {"r²SCAN": -0.1, "PBEsol": -0.8, "RPBE": 1.5, "spread": 2.3}, "perfect crystal": {"r²SCAN": -0.3, "PBEsol": -1.0, "RPBE": 1.4, "spread": 2.4}}}}, "structures": {"of": "Be in place of Cu, with one Cu vacancy, at the boundary, relaxed in r²SCAN", "cell_A": [[7.5851, -4.3793, 0.0], [7.5851, 4.3793, 0.0], [0.0, 0.0, 24.7719]], "boundary_at_z_A": 12.39, "symbols": "Cu Cu Cu Cu Cu Cu Cu Cu Cu Cu Cu Cu Cu Cu Cu Cu Cu Cu Cu Cu Cu Cu Cu Cu Cu Cu Cu Cu Cu Cu Cu Cu Cu Cu Cu Cu Cu Cu Cu Cu Cu Cu Cu Cu Cu Cu Cu Cu Cu Cu Cu Cu Cu Cu Cu Cu Cu Cu Cu Cu Cu Cu Cu Cu Cu Cu Cu Cu Cu Cu Cu Cu Cu Cu Cu Cu Cu Cu Cu Cu Cu Cu Cu Cu Cu Cu Cu Cu Cu Cu Cu Cu Cu Cu Cu Cu Cu Cu Cu Cu Cu Cu Cu Cu Cu Cu Cu Cu Cu Cu Cu Cu Cu Cu Cu Cu Cu Cu Cu Cu Cu Cu Cu Cu Cu Cu Cu Cu Cu Cu Cu Cu Cu Cu Cu Cu Cu Cu Cu Cu Cu Cu Be", "lowest_form_A": [[1.26, 0.0, 0.0], [3.79, -0.0, 0.0], [5.06, 2.19, 0.0], [5.06, -2.19, 0.0], [6.32, -0.0, 0.0], [7.58, 2.19, 0.0], [7.58, -2.19, 0.0], [8.85, 0.0, 0.0], [10.11, 2.19, 0.0], [10.11, -2.19, 0.0], [11.38, -0.0, 0.0], [13.91, -0.0, 0.0], [1.26, 1.46, 2.07], [2.52, 0.73, 4.14], [1.26, 0.0, 6.21], [1.25, 1.46, 8.28], [2.5, 0.72, 10.35], [2.5, 0.72, 14.4], [1.26, 1.46, 16.49], [1.26, 0.0, 18.56], [2.52, 0.73, 20.63], [1.26, 1.46, 22.7], [3.79, 1.46, 2.07], [5.05, 0.73, 4.14], [3.78, 0.0, 6.2], [3.78, 1.46, 8.28], [5.06, 0.76, 10.32], [3.76, 0.01, 12.37], [5.04, 0.73, 14.44], [3.78, 1.46, 16.49], [3.78, 0.0, 18.56], [5.05, 0.73, 20.63], [3.79, 1.46, 22.7], [5.06, 3.65, 2.07], [6.32, 2.92, 4.15], [5.05, 2.19, 6.22], [5.06, 3.64, 8.29], [5.05, 2.2, 12.36], [6.31, 2.92, 14.43], [5.05, 3.65, 16.5], [5.05, 2.19, 18.57], [6.32, 2.92, 20.63], [5.05, 3.65, 22.7], [5.06, -0.73, 2.07], [6.32, -1.46, 4.14], [5.06, -2.18, 6.2], [5.06, -0.72, 8.26], [6.32, -1.45, 10.32], [5.05, -2.19, 12.37], [6.32, -1.46, 14.44], [5.05, -0.73, 16.5], [5.05, -2.19, 18.57], [6.32, -1.46, 20.64], [5.05, -0.73, 22.7], [6.32, 1.46, 2.08], [7.58, 0.74, 4.14], [6.32, 0.01, 6.2], [6.31, 1.48, 8.29], [7.56, 0.77, 10.32], [6.31, 0.02, 12.37], [7.57, 0.74, 14.44], [6.31, 1.46, 16.5], [6.32, 0.0, 18.57], [7.58, 0.73, 20.63], [6.32, 1.46, 22.7], [7.58, 3.65, 2.08], [8.85, 2.92, 4.14], [7.58, 2.19, 6.22], [7.56, 3.65, 8.3], [8.82, 2.95, 10.35], [7.57, 2.24, 12.36], [8.84, 2.94, 14.41], [7.58, 3.65, 16.49], [7.58, 2.19, 18.56], [8.85, 2.92, 20.63], [7.58, 3.65, 22.7], [7.58, -0.73, 2.07], [8.85, -1.46, 4.13], [7.58, -2.18, 6.2], [7.58, -0.71, 8.26], [8.84, -1.44, 10.32], [7.6, -2.21, 12.38], [8.84, -1.45, 14.44], [7.58, -0.72, 16.5], [7.58, -2.19, 18.56], [8.85, -1.46, 20.63], [7.58, -0.73, 22.7], [8.85, 1.46, 2.07], [10.11, 0.73, 4.14], [8.85, 0.0, 6.2], [8.84, 1.47, 8.28], [10.11, 0.74, 10.32], [8.83, 0.02, 12.38], [10.11, 0.74, 14.44], [8.84, 1.47, 16.49], [8.84, 0.0, 18.57], [10.11, 0.73, 20.64], [8.85, 1.46, 22.7], [10.11, 3.65, 2.07], [11.38, 2.92, 4.13], [10.11, 2.19, 6.2], [10.1, 3.65, 8.28], [11.38, 2.92, 10.32], [10.09, 2.24, 12.38], [11.38, 2.92, 14.44], [10.11, 3.65, 16.49], [10.11, 2.19, 18.56], [11.37, 2.92, 20.63], [10.11, 3.65, 22.7], [10.11, -0.73, 2.07], [11.38, -1.46, 4.14], [10.1, -2.19, 6.2], [10.12, -0.73, 8.26], [11.39, -1.45, 10.32], [10.09, -2.2, 12.37], [11.37, -1.46, 14.44], [10.11, -0.72, 16.5], [10.11, -2.19, 18.56], [11.37, -1.46, 20.63], [10.11, -0.73, 22.7], [11.38, 1.46, 2.07], [12.64, 0.73, 4.14], [11.38, 0.0, 6.2], [11.38, 1.46, 8.26], [12.66, 0.71, 10.32], [11.37, 0.01, 12.38], [12.64, 0.73, 14.44], [11.37, 1.46, 16.5], [11.37, 0.0, 18.57], [12.64, 0.73, 20.63], [11.38, 1.46, 22.7], [13.9, 1.46, 2.07], [15.17, 0.73, 4.14], [13.9, 0.0, 6.22], [13.91, 1.46, 8.28], [15.17, 0.71, 10.35], [13.92, -0.01, 12.36], [15.18, 0.72, 14.4], [13.9, 1.46, 16.49], [13.9, 0.0, 18.56], [15.17, 0.73, 20.63], [13.9, 1.46, 22.7], [1.24, 0.0, 12.36]], "top_of_the_easiest_route_A": [[1.26, 0.0, 0.0], [3.79, 0.0, 0.0], [5.06, 2.19, 0.0], [5.06, -2.19, 0.0], [6.32, 0.0, 0.0], [7.58, 2.19, 0.0], [7.58, -2.19, 0.0], [8.85, 0.0, 0.0], [10.11, 2.19, 0.0], [10.11, -2.19, 0.0], [11.38, 0.0, 0.0], [13.91, 0.0, 0.0], [1.26, 1.46, 2.07], [2.52, 0.73, 4.14], [1.26, 0.0, 6.21], [1.26, 1.47, 8.26], [2.52, 0.76, 10.33], [2.52, 0.76, 14.44], [1.26, 1.47, 16.51], [1.26, 0.0, 18.56], [2.52, 0.73, 20.63], [1.26, 1.46, 22.7], [3.79, 1.46, 2.07], [5.05, 0.73, 4.14], [3.79, 0.0, 6.21], [3.79, 1.47, 8.26], [5.03, 0.73, 10.35], [5.03, 0.73, 14.42], [3.79, 1.46, 16.51], [3.79, 0.0, 18.56], [5.05, 0.73, 20.63], [3.79, 1.46, 22.7], [5.06, 3.65, 2.07], [6.32, 2.92, 4.14], [5.05, 2.2, 6.2], [5.05, 3.66, 8.26], [6.31, 2.92, 10.33], [5.04, 2.15, 12.39], [6.31, 2.92, 14.44], [5.05, 3.66, 16.51], [5.05, 2.2, 18.57], [6.32, 2.92, 20.64], [5.05, 3.65, 22.7], [5.05, -0.73, 2.07], [6.32, -1.46, 4.14], [5.05, -2.18, 6.21], [5.04, -0.73, 8.29], [6.31, -1.45, 10.33], [5.04, -2.2, 12.39], [6.31, -1.46, 14.44], [5.04, -0.73, 16.48], [5.05, -2.18, 18.56], [6.32, -1.46, 20.64], [5.05, -0.73, 22.7], [6.32, 1.46, 2.07], [7.58, 0.74, 4.14], [6.31, 0.0, 6.21], [6.31, 1.47, 8.27], [7.57, 0.74, 10.33], [6.28, -0.02, 12.39], [7.57, 0.74, 14.44], [6.31, 1.46, 16.5], [6.31, 0.0, 18.57], [7.58, 0.74, 20.63], [6.32, 1.46, 22.7], [7.58, 3.65, 2.07], [8.85, 2.92, 4.14], [7.58, 2.2, 6.21], [7.59, 3.65, 8.29], [8.86, 2.96, 10.41], [7.57, 2.18, 12.39], [8.86, 2.96, 14.36], [7.59, 3.65, 16.48], [7.58, 2.19, 18.56], [8.85, 2.92, 20.63], [7.58, 3.65, 22.7], [7.58, -0.73, 2.07], [8.85, -1.45, 4.14], [7.58, -2.18, 6.2], [7.58, -0.72, 8.26], [8.84, -1.46, 10.32], [7.58, -2.23, 12.39], [8.84, -1.46, 14.45], [7.58, -0.72, 16.51], [7.58, -2.18, 18.57], [8.85, -1.46, 20.64], [7.58, -0.73, 22.7], [8.85, 1.46, 2.07], [10.11, 0.74, 4.14], [8.84, 0.01, 6.2], [8.84, 1.47, 8.28], [10.1, 0.72, 10.32], [8.82, -0.05, 12.39], [10.1, 0.72, 14.46], [8.84, 1.47, 16.49], [8.84, 0.01, 18.57], [10.11, 0.74, 20.64], [8.85, 1.46, 22.7], [10.11, 3.65, 2.07], [11.37, 2.92, 4.14], [10.11, 2.2, 6.22], [10.11, 3.66, 8.29], [11.34, 2.97, 10.41], [10.1, 2.04, 12.39], [11.35, 2.96, 14.36], [10.11, 3.65, 16.48], [10.11, 2.19, 18.56], [11.37, 2.92, 20.63], [10.11, 3.65, 22.7], [10.11, -0.73, 2.07], [11.38, -1.45, 4.14], [10.11, -2.18, 6.2], [10.11, -0.72, 8.26], [11.37, -1.46, 10.32], [10.1, -2.26, 12.39], [11.37, -1.46, 14.45], [10.11, -0.72, 16.52], [10.11, -2.18, 18.57], [11.37, -1.46, 20.64], [10.11, -0.73, 22.7], [11.38, 1.46, 2.07], [12.64, 0.74, 4.14], [11.38, 0.01, 6.2], [11.37, 1.47, 8.28], [12.64, 0.74, 10.33], [11.38, -0.05, 12.39], [12.64, 0.74, 14.44], [11.38, 1.47, 16.49], [11.37, 0.01, 18.57], [12.64, 0.74, 20.63], [11.38, 1.46, 22.7], [13.9, 1.46, 2.07], [15.17, 0.73, 4.14], [13.91, 0.0, 6.21], [13.91, 1.46, 8.27], [15.18, 0.73, 10.35], [13.91, -0.02, 12.39], [15.18, 0.73, 14.42], [13.91, 1.46, 16.5], [13.9, 0.0, 18.57], [15.17, 0.73, 20.63], [13.9, 1.46, 22.7], [2.51, -0.17, 12.39]]}, "run_times": ["search for forms and paths on the learned potential PET-MAD, 21 runs (107 to 145 atoms): 2 to 859 s each on 8 vCPUs (AMD EPYC, Intel Xeon).", "search for forms and paths on the learned potential PET-MAD, 2 runs (143 to 145 atoms): 298 to 4,347 s each on 16 vCPUs (AMD EPYC, Intel Xeon).", "force constants on the learned potential PET-MAD, from which DFT's optimiser starts, 17 runs (143 to 145 atoms): 44 to 308 s each on 8 vCPUs (AMD EPYC, Intel Xeon).", "r²SCAN relaxations of forms, paths and saddles in the DFT code, 22 runs (143 to 145 atoms): 9 to 137 s each on one H100.", "r²SCAN single point, with a search for lower electronic states, in the DFT code, 20 runs (107 to 145 atoms): 33 to 57 s each on one H100.", "PBEsol stresses of the perfect crystal, for its lattice, in the DFT code (1 atoms): 4 s on 16 vCPUs (AMD EPYC).", "PBEsol single point, with a search for lower electronic states, in the DFT code, 9 runs (143 to 145 atoms): 23 to 31 s each on one H100.", "RPBE stresses of the perfect crystal, for its lattice, in the DFT code (1 atoms): 5 s on 16 vCPUs (AMD EPYC).", "RPBE single point, with a search for lower electronic states, in the DFT code, 9 runs (143 to 145 atoms): 23 to 32 s each on one H100.", "r²SCAN single point, with a search for lower electronic states, in the DFT code, 2 runs (108 to 144 atoms): 371 to 880 s each on 16 vCPUs (AMD EPYC).", "PBEsol single point, with a search for lower electronic states, in the DFT code (144 atoms): 567 s on 16 vCPUs (AMD EPYC).", "RPBE single point, with a search for lower electronic states, in the DFT code (144 atoms): 441 s on 16 vCPUs (AMD EPYC).", "r²SCAN relaxations of forms, paths and saddles in the DFT code, 9 runs (107 to 109 atoms): 183 to 1,012 s each on 8 vCPUs (AMD EPYC 9755).", "PBEsol single point, with a search for lower electronic states, in the DFT code, 9 runs (107 to 109 atoms): 311 to 701 s each on 8 vCPUs (AMD EPYC, AMD EPYC 9755).", "RPBE single point, with a search for lower electronic states, in the DFT code, 9 runs (107 to 109 atoms): 339 to 714 s each on 8 vCPUs (AMD EPYC, AMD EPYC 9755)."]}